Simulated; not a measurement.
{"series": "Zn adatoms on faces of Cu", "what_changes": "the face", "about": "These values are gathered from the members' own records, and the series may have further members that aren't given here. A pair of members is compared in the methods that have both. The methods disagree on it if two put it in opposite orders, each by more than any stated margin, and it's otherwise too close to tell if one is within that margin. Signs are counted likewise. A percentage is null where the mean size is within the margin. Agreement between methods doesn't show that they're right.", "quantities": [{"quantity": "barrier for hopping, in the easiest direction, in eV", "methods_and_checks": ["Plane-wave PAW in the DFT code. Sites and paths were searched on a learned potential that was corrected to each member's first method, and were converged in every semilocal one, while any hybrid's values are single points. A barrier for hopping is the highest saddle on the lowest route that was found from the adatom's lowest site to a copy of it, less that site's energy. On flat faces, mostly of metals, r²SCAN+rVV10's barriers have a median error of 26% against 87 measurements, which misses our mark of 20%."], "members": [{"member": "Cu(100)", "r²SCAN+rVV10": 0.383, "PBEsol": 0.384, "RPBE": 0.238}, {"member": "Cu(110)", "r²SCAN+rVV10": 0.255, "PBEsol": 0.26, "RPBE": 0.21}, {"member": "Cu(111)", "r²SCAN+rVV10": 0.055, "PBEsol": 0.055, "RPBE": 0.044}], "agreement": {"margin": 0.02, "all methods": {"on_each_member's_sign": {"agree": 3, "disagree": 0}, "on_each_pair's_order": {"agree": 3, "disagree": 0}}, "PBEsol against r²SCAN+rVV10": {"on_each_member's_sign": {"agree": 3, "disagree": 0}, "on_each_pair's_order": {"agree": 3, "disagree": 0}, "mean_difference": 0.002, "mean_absolute_difference_as_percent_of_the_mean_size": 0.9, "mean_absolute_difference_in_changes_between_members_as_percent_of_their_mean_size": 1.5}, "RPBE against r²SCAN+rVV10": {"on_each_member's_sign": {"agree": 3, "disagree": 0}, "on_each_pair's_order": {"agree": 3, "disagree": 0}, "mean_difference": -0.067, "mean_absolute_difference_as_percent_of_the_mean_size": 29.0, "mean_absolute_difference_in_changes_between_members_as_percent_of_their_mean_size": 40.9}}}, {"quantity": "barrier for exchange with a surface atom, in eV", "methods_and_checks": ["Plane-wave PAW in the DFT code. Sites and paths were searched on a learned potential that was corrected to each member's first method, and were converged in every semilocal one, while any hybrid's values are single points. In an exchange the adatom takes a surface atom's place, and that atom becomes the adatom. On flat faces, mostly of metals, r²SCAN+rVV10's barriers have a median error of 26% against 87 measurements, which misses our mark of 20%."], "members": [{"member": "Cu(100)", "r²SCAN+rVV10": 0.923, "PBEsol": 0.935, "RPBE": 0.765}, {"member": "Cu(110)", "r²SCAN+rVV10": 0.307, "PBEsol": 0.318, "RPBE": 0.255}], "agreement": {"margin": 0.02, "all methods": {"on_each_member's_sign": {"agree": 2, "disagree": 0}, "on_each_pair's_order": {"agree": 1, "disagree": 0}}, "PBEsol against r²SCAN+rVV10": {"on_each_member's_sign": {"agree": 2, "disagree": 0}, "on_each_pair's_order": {"agree": 1, "disagree": 0}, "mean_difference": 0.0115, "mean_absolute_difference_as_percent_of_the_mean_size": 1.9, "mean_absolute_difference_in_changes_between_members_as_percent_of_their_mean_size": 0.2}, "RPBE against r²SCAN+rVV10": {"on_each_member's_sign": {"agree": 2, "disagree": 0}, "on_each_pair's_order": {"agree": 1, "disagree": 0}, "mean_difference": -0.105, "mean_absolute_difference_as_percent_of_the_mean_size": 17.1, "mean_absolute_difference_in_changes_between_members_as_percent_of_their_mean_size": 17.2}}}, {"quantity": "adsorption energy, in eV", "methods_and_checks": ["Plane-wave PAW in the DFT code. Sites and paths were searched on a learned potential that was corrected to each member's first method, and were converged in every semilocal one, while any hybrid's values are single points. An adsorption energy is from the clean slab and the free atom, and is negative where the atom binds. Against 26 measured adsorption energies of metal atoms, nearly all on metals, r²SCAN+rVV10's median error is 26% (0.53 eV; always guessing the measured median gives 15%), and it binds too strongly in 21. That misses our mark of 10%."], "members": [{"member": "Cu(100)", "r²SCAN+rVV10": -1.72, "PBEsol": -1.629, "RPBE": -0.841}, {"member": "Cu(110)", "r²SCAN+rVV10": -1.939, "PBEsol": -1.85, "RPBE": -0.999}, {"member": "Cu(111)", "r²SCAN+rVV10": -1.523, "PBEsol": -1.413, "RPBE": -0.73}], "agreement": {"margin": 0.02, "all methods": {"on_each_member's_sign": {"agree": 3, "disagree": 0}, "on_each_pair's_order": {"agree": 3, "disagree": 0}}, "PBEsol against r²SCAN+rVV10": {"on_each_member's_sign": {"agree": 3, "disagree": 0}, "on_each_pair's_order": {"agree": 3, "disagree": 0}, "mean_difference": 0.0967, "mean_absolute_difference_as_percent_of_the_mean_size": 5.6, "mean_absolute_difference_in_changes_between_members_as_percent_of_their_mean_size": 5.0}, "RPBE against r²SCAN+rVV10": {"on_each_member's_sign": {"agree": 3, "disagree": 0}, "on_each_pair's_order": {"agree": 3, "disagree": 0}, "mean_difference": 0.871, "mean_absolute_difference_as_percent_of_the_mean_size": 50.4, "mean_absolute_difference_in_changes_between_members_as_percent_of_their_mean_size": 35.3}}}]}